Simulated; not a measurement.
{"material": "A free film of cubic (fluorite, Fm-3m) CeO2 with (110) faces, 12 layers of cations thick, at its crystal's own lattice, bare", "series": ["A free film of cubic (fluorite, Fm-3m) CeO2 with (110) faces, at its crystal's own lattice, bare. What changes is the thickness."], "method": "Plane-wave PAW DFT in VASP 6.6.1, with static nuclei and a 600 eV cutoff, on a neutral periodic film of Ce24O48 with 14 Å of vacuum and a dipole correction. It was cut from the crystal's r²SCAN+rVV10 structure (indexed on a cell of 5.427, 5.427 and 5.427 Å at 90.0°, 90.0° and 90.0°), with a face of 5.427 × 7.675 Å at 90.0°. Energies are on a 2×1 k-mesh that is shifted off Γ. Levels are on a 2×2 one with Γ, which can miss a band's edge, and so are HSE06's energies, as differences from r²SCAN+rVV10's. One-shot HSE06 is HSE06's energy and levels on r²SCAN+rVV10's orbitals, without self-consistency. There is no vibrational energy, substrate or electrode. The learned potential PET-MAD, with an electrostatic term of ours, relaxed 216 arrangements of a face on 1 cut between the layers of cations, with the inside held, and then 10 whole films. It also relaxed 2 starts made from the forms that like films take at another thickness or strain, in a smaller cell or in a like compound. With steps from PET-MAD, r²SCAN+rVV10 relaxed 1 structure. No larger cell was searched, and no other phase unless this film or a like one fell into it. Every atom was free, with no symmetry. The other functionals' values are single points on that structure and on its crystal's. By our own marks, a film keeps its phase if at most a twentieth of its middle layers' bonds break, as few are new, and as vectors they lie within 0.35 Å of the crystal's on average. A bond that moves by over 1.2 Å counts as broken.", "known_errors": ["r²SCAN+rVV10's bare surface energies, as means over Wulff shapes, against 17 measured on oxides, nearly all by calorimetry on powders: 28% off on average (our mark is 25%), and 7 are too large in size; the changes between them are 79% off (mark 50%), and 37 of 49 go the right way. This missed our marks. The measurements disagree too: monoclinic ZrO2 has 3.45 J/m² by its heat of solution (Radha et al., 2009), and 1.93 by that of adsorbing water (Drazin and Castro, 2015).", "r²SCAN+rVV10's shifts of the outer atoms, against 18 from diffraction on TiO2, Al2O3, MgO and ZnO: 64% off on average (our mark is 40%), and 12 are too large in size; 16 of 18 have the right sign. This missed our marks.", "The crystals' ionisation energies in HSE06, one-shot or self-consistent, against 9 from photoemission on oxides and GaN: 7% off on average (our mark is 10%), and 3 are too large in size; the changes between them are 71% off (mark 50%), and 24 of 27 go the right way. This missed our marks.", "A search with twice the effort, from another seed, found a lower form, by over 0.02 J/m², in 0 of 40 bare films that keep their phase. The largest gain was 0.00 J/m², or 0% of their mean surface energy.", "The records give the forms so found, but a film with no such start may have missed as much.", "In PBEsol, Quantum ESPRESSO's energies for each area differ from VASP's by 1.1% on average, in 82 of our bare films.", "On average over the 20 of our bare CeO2 films that had both, one-shot HSE06 differs from self-consistent HSE06 by 1.1% in the energy for each area, -0.05 eV (-0.7%) in the ionisation energy and +1.02 eV (+32.1%) in the gap."], "thickness_at_the_crystal's_density_nm": 2.3, "r²SCAN+rVV10_phase": "Of the 96 bonds that its middle has as cut, it has broken 0, and it has made 0 new. As vectors they lie 0.01 Å from the crystal's. The coordination there is 8.0. So it keeps its phase.", "energies": {"about": "The film's energy over that of its crystal, for the area of its two faces, so it's their mean.", "surface_energy_J_per_m2": {"r²SCAN+rVV10": 1.436, "r²SCAN": 1.218, "PBEsol": 1.154, "LDA": 1.339, "one-shot HSE06": 1.162, "spread_as_percent_of_the_main_value": 20}, "the_compound's_usual_phase": "cubic (fluorite, Fm-3m)", "the_film's_energy_over_that_phase's_crystal_meV_per_cation": {"r²SCAN+rVV10": 311.1, "r²SCAN": 263.9, "PBEsol": 249.9, "LDA": 290.0, "one-shot HSE06": 251.8}}, "r²SCAN+rVV10_stress": {"about": "The film's stress beyond its crystal's, as the mean of its two faces. It's positive where a face would shrink, and x is along the cell's first axis.", "surface_stress_N_per_m": {"xx": -0.64, "yy": 3.47, "xy": 0.01}}, "levels_eV": {"the_top's_vacuum_over_the_bottom's": {"r²SCAN+rVV10": 0.0, "r²SCAN": 0.0, "PBEsol": 0.0, "LDA": 0.0}, "about_the_edges": "Against the vacuum beside each face. The film's own edges are its last filled and first empty levels, wherever in the film they lie. The crystal's edges are those of the bulk, placed by the mean potential at the middle layers' cations, so they leave out surface states and confinement.", "the_film's_own_edges": {"r²SCAN+rVV10": {"top": {"ionisation_energy": 5.09, "electron_affinity": 3.31}, "bottom": {"ionisation_energy": 5.09, "electron_affinity": 3.31}, "gap": 1.78}, "one-shot HSE06": {"top": {"ionisation_energy": 5.67, "electron_affinity": 1.6}, "bottom": {"ionisation_energy": 5.67, "electron_affinity": 1.6}, "gap": 4.07}}, "the_crystal's_edges": {"r²SCAN+rVV10": {"top": {"ionisation_energy": 5.5, "electron_affinity": 3.31}, "bottom": {"ionisation_energy": 5.5, "electron_affinity": 3.31}, "gap": 2.18}, "one-shot HSE06": {"top": {"ionisation_energy": 6.03, "electron_affinity": 1.6}, "bottom": {"ionisation_energy": 6.03, "electron_affinity": 1.6}, "gap": 4.44}}}, "r²SCAN+rVV10_structure": {"about": "Coordinations are Hoppe's effective ones, with their weighted bond lengths. An anion's charge is Bader's, with its hydrogens'. A face's anions are those down to 1.2 Å under its outer layer of cations.", "space_group_within_0.05_A": "Pmmn", "its_cut_leaves_two_like_faces": true, "the_crystal": {"coordination": 8.0, "bond_A": 2.35, "bader_charge_e": 2.38, "anions": ["8 O on 4 cations at 2.35 Å, -1.19 e"]}, "layers_of_cations_from_the_top": {"coordination": [5.9, 7.9, 8.0, 8.0, 8.0, 8.0, 8.0, 8.0, 8.0, 8.0, 7.9, 5.9], "bond_A": [2.274, 2.35, 2.348, 2.351, 2.349, 2.35, 2.35, 2.349, 2.351, 2.348, 2.351, 2.274], "bader_charge_e": [2.31, 2.38, 2.38, 2.38, 2.38, 2.38, 2.38, 2.38, 2.38, 2.38, 2.38, 2.31]}, "spacings_between_them_A": [1.661, 2.046, 1.865, 1.943, 1.905, 1.927, 1.905, 1.943, 1.865, 2.046, 1.661], "their_changes_from_the_crystal's_percent": [-13.4, 6.6, -2.8, 1.2, -0.7, 0.4, -0.7, 1.3, -2.8, 6.7, -13.4], "each_face's_anions_and_any_foreign_ones_inside": {"top": ["4 O on 3 cations at 2.31 Å, -1.16 e"], "bottom": ["4 O on 3 cations at 2.31 Å, -1.16 e"]}, "cell_A": [[5.427, 0.0, 0.0], [0.0, 7.675, 0.0], [0.0, 0.0, 35.0]], "fractional_positions": {"O": "0.2640 0.4990 0.8004; 0.2640 0.9990 0.8004; 0.7381 0.9989 0.8004; 0.7381 0.4990 0.8004; 0.2521 0.7490 0.7466; 0.2521 0.2490 0.7466; 0.7496 0.2490 0.7466; 0.7496 0.7490 0.7466; 0.2513 0.9989 0.6919; 0.2513 0.4990 0.6919; 0.7505 0.9990 0.6919; 0.7505 0.4990 0.6919; 0.2509 0.2490 0.6369; 0.7508 0.7490 0.6369; 0.2509 0.7490 0.6369; 0.7508 0.2490 0.6369; 0.2509 0.4990 0.5822; 0.7508 0.4990 0.5822; 0.7508 0.9990 0.5822; 0.2509 0.9990 0.5822; 0.7508 0.2490 0.5274; 0.2508 0.7490 0.5274; 0.7508 0.7490 0.5274; 0.2508 0.2490 0.5274; 0.2508 0.9990 0.4726; 0.2508 0.4990 0.4726; 0.7508 0.9990 0.4726; 0.7508 0.4990 0.4726; 0.7508 0.7490 0.4178; 0.2507 0.2490 0.4178; 0.2507 0.7490 0.4178; 0.7508 0.2490 0.4178; 0.7508 0.4990 0.3631; 0.2507 0.4990 0.3631; 0.2507 0.9990 0.3631; 0.7508 0.9990 0.3631; 0.7511 0.2490 0.3081; 0.7511 0.7490 0.3081; 0.2503 0.2490 0.3081; 0.2503 0.7490 0.3081; 0.7519 0.9991 0.2534; 0.7519 0.4991 0.2534; 0.2495 0.4990 0.2534; 0.2495 0.9990 0.2534; 0.7636 0.2491 0.1996; 0.7636 0.7491 0.1996; 0.2377 0.7491 0.1996; 0.2376 0.2491 0.1996", "Ce": "0.5009 0.2491 0.7967; 0.5010 0.7491 0.7967; 0.0009 0.9990 0.7492; 0.0009 0.4990 0.7492; 0.5009 0.7490 0.6908; 0.5009 0.2490 0.6908; 0.0009 0.9990 0.6375; 0.0009 0.4990 0.6375; 0.5008 0.2490 0.5820; 0.5008 0.7490 0.5820; 0.0008 0.9990 0.5275; 0.0008 0.4990 0.5275; 0.5008 0.7490 0.4725; 0.5008 0.2490 0.4725; 0.0008 0.9990 0.4181; 0.0008 0.4990 0.4181; 0.5007 0.2490 0.3625; 0.5007 0.7490 0.3625; 0.0007 0.4990 0.3093; 0.0007 0.9990 0.3093; 0.5007 0.7491 0.2508; 0.5007 0.2491 0.2508; 0.0007 0.9990 0.2033; 0.0007 0.4990 0.2033"}}, "run_times": ["a crystal's r²SCAN+rVV10 relaxation in VASP, with steps from PET-MAD (12 atoms): 352 s on 16 vCPUs (AMD EPYC).", "a search of the faces with the learned potential PET-MAD, 2 runs (72 atoms): 234 to 327 s each on 16 vCPUs (Intel Xeon).", "a film's r²SCAN+rVV10 relaxation in VASP, with steps from PET-MAD (72 atoms): 2,089 s on 16 vCPUs (AMD EPYC).", "relaxations with the learned potential PET-MAD (72 atoms): 76 s on 8 vCPUs (AMD EPYC).", "a film's single points in VASP, in r²SCAN+rVV10, r²SCAN, PBEsol and the LDA, with Bader's charges by critic2 (72 atoms): 2,615 s on 16 vCPUs (AMD EPYC).", "a film's one-shot HSE06 single point in VASP, after one in r²SCAN+rVV10 (72 atoms): 1,294 s on 32 vCPUs (AMD EPYC).", "a crystal's single points in VASP, in r²SCAN+rVV10, r²SCAN, PBEsol and the LDA, with Bader's charges by critic2 (12 atoms): 156 s on 8 vCPUs (AMD EPYC).", "a crystal's one-shot HSE06 single point in VASP, after one in r²SCAN+rVV10, 2 runs (12 atoms): 147 to 158 s each on 8 vCPUs (AMD EPYC).", "a crystal's single points in VASP, in r²SCAN+rVV10, r²SCAN, PBEsol and the LDA, with Bader's charges by critic2 (12 atoms): 230 s on 16 vCPUs (AMD EPYC)."]}